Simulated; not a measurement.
{"formula": "Y3SbO7", "space_group": "Cmcm", "property": "band gap", "method": {"name": "HSE06, without phonons or spin–orbit coupling, but for the values that name the coupling", "program": "dft"}, "notes": ["The change that spin–orbit coupling makes to the gap is from HSE06 made self-consistent with it.", "Coordinates of k are in the reciprocal axes of the conventional cell."], "caution": "The crystal's structure or ground state is in some doubt; see the notes after the results.", "structure": {"cell": {"a": 7.421, "b": 10.495, "c": 7.462}, "sites": [["Y", "4a", 0, 0, 0], ["Y", "8g", 0.2343, 0.2657, 0.25], ["Sb", "4b", 0, 0.5, 0], ["O", "4c", 0, 0.1377, 0.25], ["O", "4c", 0, 0.4321, 0.25], ["O", "4c", 0, 0.8704, 0.25], ["O", "16h", 0.196, 0.3755, 0.53]], "relaxed_in": "r²SCAN", "starting_structure": "a calculated one from the Materials Project"}, "values": {"band_gap_eV": 4.86, "gap_type": "indirect", "valence_top_at": "zone-boundary point k = (0, 1, 0)", "conduction_bottom_at": "Γ", "least_direct_gap_eV": 5.12, "least_direct_gap_at": "Γ", "band_gap_with_spin_orbit_eV": 4.86, "least_direct_gap_with_spin_orbit_eV": 5.13}, "ground_state": {"method": "r²SCAN", "program": "dft", "energy_above_hull_meV_per_atom": 0, "band_gap_eV": 3.84, "band_gap_with_spin_orbit_eV": 3.84, "magnetic_order": "none"}, "notes_on_the_results": {"notes": ["The remaining notes are on the crystal's structure and ground state.", "Learned potentials relaxed some other structures of this formula and put them higher, and DFT didn't calculate them, so one may still be lower."], "on_the_method": {"known_error": "In our tests on crystals other than halides to which it gave 4 to 6 eV, HSE06 missed 14 measured band gaps by 0.4 eV on average, nearly always too narrow, and 28 edges of absorption by as much, either way."}}, "run_times": {"this_property": ["HSE06 single point with band energies (22 atoms, 3×3×3 k-mesh, bands at 1 k-point): 28 s on 16 vCPUs (AMD EPYC).", "HSE06+SOC single point with band energies (22 atoms, 3×3×3 k-mesh, bands at 1 k-point): 2.1 min on 32 vCPUs (AMD EPYC).", "Together these used 76 vCPU-minutes."]}}